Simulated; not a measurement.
{"formula": "C15H13Cl2N3O5Pt", "space_group": "P-1", "property": "electric field gradients and quadrupole couplings", "method": {"name": "r²SCAN+rVV10", "program": "dft", "known_error": "In our tests on 74 crystals, 83 quadrupole couplings of various elements lay typically 10% from the measured ones, and within 25% four times in five, though small ones can be far off."}, "notes": ["The gradients are for atoms at rest. Vzz is the tensor's principal value of largest size. A coupling is the size of eQVzz/h, for the isotope's tabulated quadrupole moment Q (Stone, IAEA, INDC(NDS)-0833, 2021). A site's number counts its element's sites in the structure's order.", "Spin–orbit coupling is left out, which can move the gradients at and beside Pt. In our tests it moved some heavy elements' by next to nothing, and Bi's in Bi₂Se₃ by over half.", "Our tests had no ²H, and no ¹⁴N in a molecule. Where water or a CH₃, NH₃ or NH₄ group turns, a measured coupling is an average, and can be far smaller."], "caution": "Some of these results are doubtful; see the notes after them.", "values": {"sites": {"N1": {"Vzz_1e21_V_per_m2": -3.22, "asymmetry": 0.28, "isotope": "14N", "quadrupole_coupling_size_MHz": 1.59, "highest_NQR_line_MHz": 1.31}, "N2": {"Vzz_1e21_V_per_m2": -2.45, "asymmetry": 0.68, "isotope": "14N", "quadrupole_coupling_size_MHz": 1.21, "highest_NQR_line_MHz": 1.11}, "N3": {"Vzz_1e21_V_per_m2": -3.22, "asymmetry": 0.3, "isotope": "14N", "quadrupole_coupling_size_MHz": 1.59, "highest_NQR_line_MHz": 1.31}, "H1": {"Vzz_1e21_V_per_m2": 4.01, "asymmetry": 0.12, "isotope": "2H", "quadrupole_coupling_size_MHz": 0.277, "highest_NQR_line_MHz": 0.216}, "H2": {"Vzz_1e21_V_per_m2": 2.84, "asymmetry": 0.05, "isotope": "2H", "quadrupole_coupling_size_MHz": 0.196, "highest_NQR_line_MHz": 0.149}, "H3": {"Vzz_1e21_V_per_m2": 2.8, "asymmetry": 0.03, "isotope": "2H", "quadrupole_coupling_size_MHz": 0.193, "highest_NQR_line_MHz": 0.147}, "H4": {"Vzz_1e21_V_per_m2": 2.82, "asymmetry": 0.08, "isotope": "2H", "quadrupole_coupling_size_MHz": 0.195, "highest_NQR_line_MHz": 0.15}, "H5": {"Vzz_1e21_V_per_m2": 2.86, "asymmetry": 0.05, "isotope": "2H", "quadrupole_coupling_size_MHz": 0.198, "highest_NQR_line_MHz": 0.151}, "H6": {"Vzz_1e21_V_per_m2": 3.99, "asymmetry": 0.12, "isotope": "2H", "quadrupole_coupling_size_MHz": 0.276, "highest_NQR_line_MHz": 0.215}, "H7": {"Vzz_1e21_V_per_m2": 2.77, "asymmetry": 0.05, "isotope": "2H", "quadrupole_coupling_size_MHz": 0.192, "highest_NQR_line_MHz": 0.146}, "H8": {"Vzz_1e21_V_per_m2": 2.79, "asymmetry": 0.04, "isotope": "2H", "quadrupole_coupling_size_MHz": 0.193, "highest_NQR_line_MHz": 0.146}, "H9": {"Vzz_1e21_V_per_m2": 2.77, "asymmetry": 0.06, "isotope": "2H", "quadrupole_coupling_size_MHz": 0.191, "highest_NQR_line_MHz": 0.147}, "H10": {"Vzz_1e21_V_per_m2": 2.76, "asymmetry": 0.07, "isotope": "2H", "quadrupole_coupling_size_MHz": 0.191, "highest_NQR_line_MHz": 0.146}, "H11": {"Vzz_1e21_V_per_m2": 2.72, "asymmetry": 0.06, "isotope": "2H", "quadrupole_coupling_size_MHz": 0.188, "highest_NQR_line_MHz": 0.143}, "H12": {"Vzz_1e21_V_per_m2": 2.82, "asymmetry": 0.04, "isotope": "2H", "quadrupole_coupling_size_MHz": 0.195, "highest_NQR_line_MHz": 0.148}, "H13": {"Vzz_1e21_V_per_m2": 2.83, "asymmetry": 0.03, "isotope": "2H", "quadrupole_coupling_size_MHz": 0.196, "highest_NQR_line_MHz": 0.148}, "Pt": {"Vzz_1e21_V_per_m2": null}, "C1": {"Vzz_1e21_V_per_m2": 3.96, "asymmetry": 0.06}, "C2": {"Vzz_1e21_V_per_m2": 3.56, "asymmetry": 0.22}, "C3": {"Vzz_1e21_V_per_m2": 3.21, "asymmetry": 0.21}, "C4": {"Vzz_1e21_V_per_m2": -3.21, "asymmetry": 0.87}, "C5": {"Vzz_1e21_V_per_m2": -2.47, "asymmetry": 0.41}, "C6": {"Vzz_1e21_V_per_m2": 3.27, "asymmetry": 0.26}, "C7": {"Vzz_1e21_V_per_m2": -2.34, "asymmetry": 0.48}, "C8": {"Vzz_1e21_V_per_m2": 3.79, "asymmetry": 0.13}, "C9": {"Vzz_1e21_V_per_m2": 3.12, "asymmetry": 0.27}, "C10": {"Vzz_1e21_V_per_m2": -2.29, "asymmetry": 0.48}, "C11": {"Vzz_1e21_V_per_m2": -2.5, "asymmetry": 0.44}, "C12": {"Vzz_1e21_V_per_m2": -3.18, "asymmetry": 0.84}, "C13": {"Vzz_1e21_V_per_m2": 3.23, "asymmetry": 0.24}, "C14": {"Vzz_1e21_V_per_m2": 3.45, "asymmetry": 0.17}, "C15": {"Vzz_1e21_V_per_m2": 4.06, "asymmetry": 0.07}, "O1": {"Vzz_1e21_V_per_m2": -14.8, "asymmetry": 0.82, "isotope": "17O", "quadrupole_coupling_size_MHz": 9.13, "highest_NQR_line_MHz": 2.49}, "O2": {"Vzz_1e21_V_per_m2": 19.9, "asymmetry": 0.02, "isotope": "17O", "quadrupole_coupling_size_MHz": 12.3, "highest_NQR_line_MHz": 3.69}, "O3": {"Vzz_1e21_V_per_m2": 19.4, "asymmetry": 0.02, "isotope": "17O", "quadrupole_coupling_size_MHz": 12.0, "highest_NQR_line_MHz": 3.61}, "O4": {"Vzz_1e21_V_per_m2": 19.4, "asymmetry": 0.02, "isotope": "17O", "quadrupole_coupling_size_MHz": 12.0, "highest_NQR_line_MHz": 3.59}, "O5": {"Vzz_1e21_V_per_m2": 20.0, "asymmetry": 0.03, "isotope": "17O", "quadrupole_coupling_size_MHz": 12.4, "highest_NQR_line_MHz": 3.71}, "Cl1": {"Vzz_1e21_V_per_m2": 18.8, "asymmetry": 0.06, "Vzz_axis": "towards a neighbouring Pt", "isotope": "35Cl", "quadrupole_coupling_size_MHz": 37.1, "highest_NQR_line_MHz": 18.6}, "Cl2": {"Vzz_1e21_V_per_m2": -0.8, "asymmetry": 0.55, "Vzz_axis": "at 27° to its shortest bond (to O)", "isotope": "35Cl", "quadrupole_coupling_size_MHz": 1.59, "highest_NQR_line_MHz": 0.833}}}, "structure": {"cell": {"a": 6.49, "b": 10.146, "c": 13.197, "alpha": 104.64, "beta": 103.81, "gamma": 90.03}, "sites": [["N", "2i", 0.1942, 0.4396, 0.3232], ["N", "2i", 0.2335, 0.6753, 0.4595], ["N", "2i", 0.2928, 0.6112, 0.6398], ["H", "2i", -0.0345, 0.944, 0.1325], ["H", "2i", 0.1214, 0.3841, 0.0166], ["H", "2i", 0.1342, 0.1851, 0.0993], ["H", "2i", 0.1497, 0.6195, 0.1373], ["H", "2i", 0.1647, 0.8204, 0.254], ["H", "2i", 0.1975, 0.9252, 0.1279], ["H", "2i", 0.1873, 0.2302, 0.2965], ["H", "2i", 0.2132, 0.0256, 0.4063], ["H", "2i", 0.2778, 1.005, 0.5944], ["H", "2i", 0.3161, 0.9503, 0.7508], ["H", "2i", 0.3192, 0.4576, 0.7179], ["H", "2i", 0.3702, 0.6172, 0.9007], ["H", "2i", 0.3664, 0.8688, 0.9177], ["Pt", "2i", 0.2454, 0.4967, 0.486], ["C", "2i", 0.1364, 0.4, 0.1023], ["C", "2i", 0.1468, 0.2898, 0.1472], ["C", "2i", 0.1526, 0.5311, 0.1692], ["C", "2i", 0.1767, 0.3132, 0.2581], ["C", "2i", 0.1804, 0.5494, 0.2794], ["C", "2i", 0.1911, 0.8099, 0.3355], ["C", "2i", 0.2006, 0.6828, 0.3568], ["C", "2i", 0.219, 0.9255, 0.4216], ["C", "2i", 0.2549, 0.9146, 0.5274], ["C", "2i", 0.2605, 0.785, 0.5447], ["C", "2i", 0.2921, 0.7484, 0.6474], ["C", "2i", 0.3204, 0.5673, 0.7295], ["C", "2i", 0.3181, 0.8425, 0.7468], ["C", "2i", 0.3481, 0.6574, 0.8306], ["C", "2i", 0.346, 0.7967, 0.8394], ["O", "2i", 0.1058, 0.9906, 0.1588], ["O", "2i", 0.3082, 0.1518, 0.9208], ["O", "2i", 0.3589, 0.3715, 0.8953], ["O", "2i", 0.3742, 0.1745, 0.7563], ["O", "2i", 0.3513, 0.7689, 0.0818], ["Cl", "2i", 0.2589, 0.2827, 0.5183], ["Cl", "2i", 0.421, 0.2328, 0.8717]], "relaxed_in": "r²SCAN+rVV10", "starting_structure": "a measured one from the Crystallography Open Database"}, "ground_state": {"method": "r²SCAN+rVV10", "program": "dft", "energy_above_hull_meV_per_atom": 422, "magnetic_order": "none"}, "notes_on_the_results": {"notes": ["In 10²¹ V/m², Vzz comes out as +13.3 (asymmetry 0.13) at Pt. That isn't given as a value, since it's what is left of large parts that cancel, on which our codes have disagreed.", "By Löwdin's projections, Cl1's p orbital along the axis of Vzz holds 1.65 electrons, and the two across it 1.96 each on average; Cl2's p orbital along the axis of Vzz holds 1.00 electrons, and the two across it 1.01 each on average. These counts move charge from anions to cations, so they compare only between sites with like neighbours, and to about 0.03 electron. In our tests such counts followed large changes of a gradient, but not always those of about 10%.", "Where the asymmetry is near 1, Vzz's sign and axis say little.", "The remaining notes are on the crystal's structure and ground state.", "In our tests on crystals of molecules, so narrow a gap in r²SCAN+rVV10 was typically 25 to 40% narrower than HSE06's."]}, "run_times": {"this_property": ["r²SCAN+rVV10 single point with electric field gradients (78 atoms, 54 k-points): 71 s on 16 vCPUs (Intel Xeon).", "r²SCAN+rVV10 single point (78 atoms, 54 k-points): 85 s on 16 vCPUs (Intel Xeon).", "Together these used 42 vCPU-minutes."]}}